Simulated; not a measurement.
{"formula": "AgRhF6", "space_group": "P2_1/c", "property": "electric field gradients and quadrupole couplings", "method": {"name": "r²SCAN", "program": "dft", "known_error": "In our tests on 74 crystals, none a known magnet or with a U, 83 quadrupole couplings lay typically 10% from the measured ones, but small ones can be far off, and in four salts with nearly degenerate d orbitals Fe's Mössbauer splittings were mostly 1.6 to 3 times too large."}, "notes": ["The gradients are for atoms at rest. Vzz is the tensor's principal value of largest size. A site's number counts its element's sites in the structure's order.", "The gradients are those of the magnetic state, whose order, uneven filling of the orbitals or slight distortion can give a site a gradient or an asymmetry that the structure's symmetry forbids. Where it makes a site's atoms differ, the largest is given.", "The remaining notes are on the crystal's structure and ground state.", "r²SCAN can choose the wrong magnetic order, or give one to a crystal that really has none."], "caution": "The crystal's structure or ground state is in some doubt; see the notes after the results.", "values": {"sites": {"Ag": {"Vzz_1e21_V_per_m2": -14.1, "asymmetry": 0.25, "Vzz_axis": "at 83° to its shortest bond (to F)"}, "Rh": {"Vzz_1e21_V_per_m2": -16.2, "asymmetry": 0.39}, "F1": {"Vzz_1e21_V_per_m2": 16.9, "asymmetry": 0.25}, "F2": {"Vzz_1e21_V_per_m2": 18.1, "asymmetry": 0.53}, "F3": {"Vzz_1e21_V_per_m2": 16.9, "asymmetry": 0.49}}}, "structure": {"cell": {"a": 4.96, "b": 5.581, "c": 9.525, "beta": 122.36}, "sites": [["Ag", "2a", 0, 0, 0], ["Rh", "2d", 0.5, 0, 0.5], ["F", "4e", 0.1107, 0.1604, 0.4298], ["F", "4e", 0.274, 0.6981, 0.4236], ["F", "4e", 0.4373, 0.0515, 0.2895]], "relaxed_in": "r²SCAN", "starting_structure": "a calculated one from the Alexandria database"}, "ground_state": {"method": "r²SCAN", "program": "dft", "energy_above_hull_meV_per_atom": 7, "magnetic_order": "ferromagnetic"}, "notes_on_the_results": {"notes": ["By Löwdin's projections, Ag's d orbitals hold 9.45 electrons, and dxy + dx²−y² − (dxz + dyz)/2 − dz² is −0.41, with z along the axis of Vzz. These counts move charge from anions to cations, so they compare only between sites with like neighbours, and to about 0.03 electron. A positive imbalance makes Vzz more positive, but uneven p orbitals, which aren't counted, often outweigh it.", "The remaining notes are on the crystal's structure and ground state.", "The crystal lies 7 meV per atom above another structure of this formula, one from Alexandria in space group P-1.", "Without a U, the gap in r²SCAN of a compound with moments on an open d shell can be several times too narrow.", "The ground state leaves out spin–orbit coupling, which is strong on Rh, and can change or remove the moments, and with them the order and any gap."]}, "run_times": {"this_property": ["r²SCAN single point with electric field gradients (16 atoms, 200 k-points, spin-polarised): 28 s on 16 vCPUs (AMD EPYC).", "r²SCAN single point (16 atoms, 200 k-points, spin-polarised): 35 s on 16 vCPUs (AMD EPYC).", "Together these used 17 vCPU-minutes."]}}